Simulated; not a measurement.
{"material": "amorphous SiO₂/largely crystalline HfO₂ with an oxide layer of 50% Ce and 50% Cs, at 3.6×10¹⁴ cations/cm²", "family": "thinner and thicker dipole layers between amorphous silica and largely crystalline hafnia", "design": {"dopant": "Ce", "codopant": "Cs", "share": 50, "cations": 4}, "added_cations_1e14_per_cm2": {"Ce": 1.81, "Cs": 1.81}, "method": "Learned potentials made this structure. NEP89 quenched the two films, and PET-MAD relaxed them, and then, with every mass set to 25 u, melted the middle of the stack at 5000 K, held it at 3200 K for 4.5 ps, cooled it to 1400 K in 9 ps and then to 100 K, and relaxed it. r²SCAN at 500 eV (PAW, Γ point, dipole correction) then relaxed it for up to 12 steps, towards 0.12 eV/Å. Atoms tagged 0 stayed where the potentials put them, and those tagged 2 moved as one body. The undoped stacks' and crystalline oxides' values were calculated beforehand in the DFT code, with the same PAW files. A threshold shift is the vacuum step of a blank, which is the same stack with a layer of HfO₂, less this stack's. The blank's layer has as many cations as this one. What HSE06 adds to the blank is taken from a blank with eight. No cell was tested for whether bonds still join the silica to the hafnia.", "check_against_measurements": "At this dose the method failed its check. With La, Al and Y, mean shifts from the blank were 0.165 V off, where predicting no shift gives 0.166, though the three came out in the measured order. From the stack with no layer, which wasn't the check's zero, they were 0.05 V off. The measured values were interpolated or scaled from other doses, and the other elements and quantities are unchecked at this one. No measured shift was compared for Ce. No measured shift was compared for Cs.", "limits": "There is no silicon channel, gate metal or fixed charge, and the layer was put at the interface by hand. The potentials have no explicit long-range electrostatics. PET-MAD's energies favour large dipoles more than r²SCAN's do, so it probably exaggerates differences between layers. The slab's free faces can set its gap. The melt's height is fixed by an assumed volume for each oxide, which the added thickness mostly repeats.", "note": "This is one small glass. Its step scatters from glass to glass by 0.6 to 1.2 V, depending on the layer, so only the mean of many is a prediction. A state's shares are as the DFT code divides it among the atoms, and another division would give other shares.", "zero_of_the_shifts": "The blank only adds HfO₂ to HfO₂, which should shift nothing, yet its vacuum step lies 0.21 ± 0.05 V from that of the stack with no layer, for an unknown cause. So the zero of these shifts is unsure by about that much, and those from the blank were mostly more negative than the measured ones.", "threshold_shift_of_all_cells_V": {"mean": -0.886, "standard_error": 0.075, "cells": 119, "mean_from_the_stack_with_no_layer": -0.658}, "left_out_of_the_mean_because": "the gap was under 0.2 eV", "r2SCAN": {"vacuum_step_hafnia_less_silica_eV": -0.871, "slab_gap_eV": 0.059, "highest_filled_state_shares": {"O": 0.93, "Si": 0.05, "Hf": 0.0, "Cs": 0.02, "Ce": 0.01}, "lowest_empty_state_shares": {"O": 0.04, "Si": 0.0, "Hf": 0.0, "Cs": 0.0, "Ce": 0.95}, "threshold_shift_V": -0.558, "largest_force_left_eV_per_angstrom": 1.193, "dopants": {"Ce": {"effective_coordination_number": 3.68, "oxygen_bond_angstrom": 2.159, "share_of_its_oxygens_on_Si": 0.67, "share_of_its_oxygens_on_Hf": 0.44}, "Cs": {"effective_coordination_number": 6.26, "oxygen_bond_angstrom": 3.077, "share_of_its_oxygens_on_Si": 0.76, "share_of_its_oxygens_on_Hf": 0.35}}, "Si_O_Si_bridges": 43, "oxygens_on_one_Si": 10, "O_O_bonds": 0}, "structure_from_the_learned_potentials": {"cell_angstrom": [10.5, 10.5, 28.0], "elements": "O O O O O Si Si O O O O O O O Si O O Si O O O Si Si Si Si O O Si O O O Si O Si O O O O O O O Si O O O Si O Si O O Si Si O O Si O Si O O Si Si O O O Si O Si O O Si O Si O O O O Hf Hf O Hf Hf O O O O O O O O Hf O O Hf Hf O Hf O Hf Hf O O O Hf O Hf Hf O Hf O Hf O O O O Hf O Hf Hf O Hf O Hf O Hf O O O O O O O O O O O O O O O Hf Hf Hf O O Cs O O Ce Ce O O O Cs", "tags": "000100001100000111100001011101001111100100100110101111101101001110011110211212212211111222212122211111211222112122121222111211122212112221212112111111111", "positions_angstrom": [[8.595, 2.858, 5.131], [7.49, 2.323, 7.441], [4.572, 2.184, 7.726], [3.97, 3.849, 14.204], [8.938, 7.068, 8.383], [7.246, 3.088, 6.032], [4.482, 1.883, 6.136], [7.182, 4.684, 6.315], [8.247, 5.652, 10.768], [4.796, 10.388, 9.33], [0.291, 10.341, 7.796], [3.583, 8.041, 5.679], [9.866, 8.601, 6.09], [5.073, 6.066, 6.243], [10.054, 2.414, 5.733], [10.043, 3.817, 11.464], [1.884, 4.068, 12.506], [4.748, 1.507, 9.237], [3.649, 1.766, 10.453], [5.875, 2.416, 5.452], [7.478, 7.368, 6.281], [3.532, 6.531, 6.283], [8.811, 2.454, 8.363], [7.211, 6.616, 9.887], [6.568, 6.095, 6.818], [8.629, 3.736, 9.265], [3.573, 7.22, 11.833], [3.889, 1.135, 11.992], [2.935, 6.519, 7.804], [3.587, 5.33, 9.826], [10.207, 0.818, 5.395], [3.209, 9.513, 6.267], [2.814, 1.732, 13.011], [2.248, 8.188, 15.337], [3.425, 8.344, 14.217], [8.954, 8.696, 12.549], [9.08, 1.176, 9.294], [2.65, 5.409, 5.47], [6.499, 6.269, 8.439], [6.196, 1.966, 9.815], [4.184, 0.282, 5.891], [2.167, 3.931, 6.011], [1.148, 5.364, 9.92], [8.343, 9.506, 7.908], [10.048, 2.59, 7.343], [4.385, 6.582, 10.526], [5.467, 1.502, 12.305], [9.527, 10.202, 8.805], [7.566, 0.23, 11.433], [0.786, 3.398, 5.307], [2.61, 3.213, 13.816], [3.07, 8.605, 12.63], [9.628, 9.471, 10.253], [4.559, 7.854, 9.546], [0.826, 4.799, 11.584], [2.064, 4.099, 7.645], [3.707, 9.184, 9.329], [3.793, 9.981, 12.11], [1.741, 9.798, 5.671], [8.576, 4.067, 10.827], [8.673, 8.107, 7.114], [3.147, 9.31, 7.869], [0.335, 6.219, 12.197], [7.362, 8.178, 10.425], [8.235, 9.254, 11.241], [3.262, 2.797, 5.606], [2.335, 5.307, 8.716], [1.534, 2.898, 15.029], [2.425, 0.984, 17.07], [6.739, 1.65, 11.313], [1.099, 9.351, 15.278], [0.245, 10.005, 6.206], [4.04, 2.763, 22.802], [5.155, 2.784, 19.195], [10.44, 4.509, 17.156], [1.599, 2.763, 22.863], [9.097, 1.069, 18.679], [2.748, 4.512, 22.437], [9.248, 8.012, 20.848], [1.162, 9.891, 17.419], [0.16, 6.261, 21.338], [9.289, 9.767, 22.798], [5.183, 6.292, 19.201], [2.654, 6.376, 18.796], [0.02, 7.974, 17.268], [5.185, 9.749, 19.201], [8.693, 6.344, 14.729], [9.288, 2.766, 22.801], [6.847, 2.764, 22.855], [2.747, 1.012, 22.436], [6.528, 1.014, 21.037], [7.648, 4.494, 17.201], [7.994, 4.514, 22.43], [3.761, 4.541, 18.662], [1.599, 9.76, 22.861], [0.162, 2.764, 21.332], [9.251, 1.02, 20.845], [1.337, 2.799, 17.102], [3.734, 1.029, 18.673], [7.932, 6.272, 19.033], [1.442, 8.622, 12.586], [10.422, 9.815, 19.125], [2.748, 8.011, 22.438], [5.207, 1.007, 17.286], [1.153, 6.143, 17.403], [5.41, 6.264, 21.328], [6.524, 4.514, 21.039], [7.995, 8.013, 22.43], [7.708, 8.044, 17.168], [6.449, 2.773, 17.635], [4.0, 1.014, 20.851], [2.303, 9.024, 10.134], [6.848, 6.265, 22.854], [4.041, 9.766, 22.808], [9.094, 8.018, 18.71], [3.999, 8.018, 20.851], [3.837, 8.063, 18.694], [7.997, 1.014, 22.428], [1.276, 1.013, 21.047], [0.163, 9.762, 21.332], [10.436, 6.206, 19.151], [9.099, 4.467, 18.699], [2.448, 4.568, 17.089], [5.41, 2.764, 21.329], [2.689, 8.268, 16.895], [10.411, 2.763, 19.115], [10.415, 1.049, 17.103], [1.274, 4.515, 21.051], [1.601, 6.262, 22.869], [4.044, 6.264, 22.805], [2.634, 9.75, 18.912], [6.849, 9.765, 22.856], [5.278, 8.009, 17.261], [7.925, 9.787, 19.023], [9.245, 4.52, 20.846], [3.997, 4.518, 20.848], [9.289, 6.263, 22.81], [7.873, 2.751, 19.036], [1.276, 8.008, 21.049], [6.503, 9.787, 17.643], [5.41, 9.765, 21.333], [6.519, 6.267, 17.651], [7.651, 1.036, 17.146], [6.526, 8.015, 21.039], [10.003, 1.191, 13.783], [5.222, 4.556, 17.273], [1.464, 6.737, 15.281], [0.672, 7.793, 10.709], [10.005, 7.519, 14.238], [2.659, 2.782, 18.783], [7.655, 2.971, 11.657], [5.883, 6.15, 10.878], [5.746, 5.79, 13.995]]}, "structure_after_r2SCAN": {"cell_angstrom": [10.5, 10.5, 28.0], "elements": "O O O O O Si Si O O O O O O O Si O O Si O O O Si Si Si Si O O Si O O O Si O Si O O O O O O O Si O O O Si O Si O O Si Si O O Si O Si O O Si Si O O O Si O Si O O Si O Si O O O O Hf Hf O Hf Hf O O O O O O O O Hf O O Hf Hf O Hf O Hf Hf O O O Hf O Hf Hf O Hf O Hf O O O O Hf O Hf Hf O Hf O Hf O Hf O O O O O O O O O O O O O O O Hf Hf Hf O O Cs O O Ce Ce O O O Cs", "tags": "000100001100000111100001011101001111100100100110101111101101001110011110211212212211111222212122211111211222112122121222111211122212112221212112111111111", "positions_angstrom": [[8.595, 2.858, 5.131], [7.49, 2.323, 7.441], [4.572, 2.184, 7.726], [4.484, 3.969, 13.559], [8.938, 7.068, 8.383], [7.246, 3.088, 6.032], [4.482, 1.883, 6.136], [7.182, 4.684, 6.315], [8.385, 5.678, 10.734], [4.927, 10.382, 9.201], [0.291, 10.341, 7.796], [3.583, 8.041, 5.679], [9.866, 8.601, 6.09], [5.073, 6.066, 6.243], [10.054, 2.414, 5.733], [10.19, 3.906, 11.464], [2.139, 4.133, 12.245], [4.92, 1.499, 9.181], [3.859, 1.827, 10.384], [5.875, 2.416, 5.452], [7.478, 7.368, 6.281], [3.532, 6.531, 6.283], [8.811, 2.454, 8.363], [7.4, 6.661, 9.795], [6.568, 6.095, 6.818], [8.734, 3.755, 9.249], [3.686, 7.229, 11.639], [4.134, 1.208, 11.893], [2.935, 6.519, 7.804], [3.662, 5.287, 9.748], [10.207, 0.818, 5.395], [3.209, 9.513, 6.267], [3.057, 1.819, 12.898], [2.888, 8.495, 15.023], [4.044, 8.453, 13.888], [9.315, 8.715, 12.581], [9.07, 1.168, 9.291], [2.65, 5.409, 5.47], [6.499, 6.269, 8.439], [6.393, 1.88, 9.78], [4.184, 0.282, 5.891], [2.167, 3.931, 6.011], [1.194, 5.487, 9.916], [8.343, 9.506, 7.908], [10.048, 2.59, 7.343], [4.522, 6.544, 10.361], [5.685, 1.531, 12.277], [9.527, 10.202, 8.805], [7.772, 0.212, 11.521], [0.786, 3.398, 5.307], [3.044, 3.408, 13.479], [3.425, 8.678, 12.398], [9.759, 9.48, 10.235], [4.656, 7.844, 9.401], [0.967, 4.896, 11.53], [2.064, 4.099, 7.645], [3.827, 9.196, 9.272], [4.08, 10.059, 11.867], [1.741, 9.798, 5.671], [8.719, 4.102, 10.807], [8.673, 8.107, 7.114], [3.147, 9.31, 7.869], [0.551, 6.282, 12.258], [7.558, 8.177, 10.518], [8.452, 9.246, 11.327], [3.262, 2.797, 5.606], [2.335, 5.307, 8.716], [2.134, 3.332, 14.818], [3.432, 1.543, 16.709], [6.953, 1.633, 11.29], [2.046, 9.867, 15.044], [0.245, 10.005, 6.206], [5.132, 3.279, 22.362], [6.222, 3.299, 18.752], [11.42, 5.076, 16.785], [2.691, 3.278, 22.423], [10.105, 1.568, 18.288], [3.84, 5.027, 21.997], [10.34, 8.527, 20.408], [2.212, 10.455, 17.033], [1.252, 6.777, 20.898], [10.381, 10.282, 22.359], [6.271, 6.774, 18.698], [3.729, 6.83, 18.517], [0.914, 8.436, 16.873], [6.24, 10.245, 18.75], [8.608, 6.779, 15.118], [10.38, 3.282, 22.361], [7.939, 3.28, 22.416], [3.839, 1.527, 21.996], [7.62, 1.53, 20.598], [8.704, 4.852, 16.795], [9.086, 5.029, 21.99], [4.841, 5.049, 18.255], [2.691, 10.276, 22.421], [1.254, 3.279, 20.892], [10.343, 1.536, 20.405], [2.284, 3.324, 16.854], [4.794, 1.532, 18.258], [8.977, 6.878, 18.287], [1.802, 8.787, 12.634], [11.47, 10.303, 18.719], [3.84, 8.526, 21.998], [6.226, 1.509, 16.83], [2.207, 6.654, 17.125], [6.502, 6.78, 20.888], [7.616, 5.03, 20.599], [9.087, 8.528, 21.99], [8.95, 8.939, 16.45], [7.517, 3.248, 17.227], [5.092, 1.53, 20.411], [2.455, 9.064, 10.163], [7.94, 6.78, 22.414], [5.133, 10.282, 22.368], [10.086, 8.617, 18.332], [5.091, 8.533, 20.411], [4.936, 8.492, 18.258], [9.089, 1.53, 21.988], [2.368, 1.528, 20.607], [1.255, 10.277, 20.892], [11.466, 6.747, 18.783], [10.109, 4.991, 18.291], [3.458, 5.072, 16.723], [6.502, 3.279, 20.889], [3.556, 8.406, 16.522], [11.475, 3.288, 18.661], [11.417, 1.527, 16.75], [2.366, 5.03, 20.611], [2.693, 6.777, 22.429], [5.136, 6.78, 22.365], [3.742, 10.196, 18.396], [7.941, 10.28, 22.416], [6.4, 8.523, 16.78], [8.91, 10.322, 18.616], [10.337, 5.035, 20.406], [5.089, 5.033, 20.408], [10.381, 6.779, 22.37], [8.924, 3.233, 18.667], [2.368, 8.524, 20.61], [7.516, 10.35, 17.164], [6.502, 10.28, 20.893], [7.555, 6.691, 16.916], [8.697, 1.571, 16.705], [7.618, 8.53, 20.599], [10.61, 1.466, 13.764], [6.258, 5.045, 16.759], [1.924, 7.171, 14.981], [0.846, 7.931, 10.977], [10.135, 7.961, 14.834], [3.726, 3.296, 18.434], [7.845, 2.968, 11.618], [6.021, 6.191, 10.783], [6.025, 6.107, 13.696]]}, "run_times": ["melt and quench of 2 cells with the learned potential PET-MAD, 64 runs (153 atoms): 3,071 to 5,132 s each on 4 vCPUs (AMD EPYC, Intel Xeon).", "r²SCAN relaxation, 125 runs (153 atoms): 310 to 4,930 s each on 16 vCPUs (AMD EPYC, Intel Xeon).", "HSE06 single point, 4 runs (153 atoms): 398 to 984 s each on 16 vCPUs (AMD EPYC, Intel Xeon).", "r²SCAN relaxation, with no result as it passed its time limit: 21,604 s on 16 vCPUs (AMD EPYC)."]}